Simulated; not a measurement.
{"title": "Ligand's substitution by a radical, on α-cristobalite SiO₂(101) with 4.9 single silanols per nm²: first ZrCl₄ binds at O–H and loses Cl as HCl; and in this step the radical OH replaces the grafted group's Cl, which leaves as a radical", "sort": "ligand's substitution by a radical", "process": "Steps of this sort occur in a plasma's half-cycle of atomic layer deposition. These molecules and this surface are one of many combinations that were calculated for comparison, and need not be a working process.", "equation": "O–ZrCl₃* + OH → O–ZrCl₂(OH)* + Cl", "notation": "A star marks what is bound to the surface. The atoms before a grafted atom count the surface's hydrogens that its ligands have taken, and it may be bonded to more.", "surface": "α-cristobalite SiO₂(101) with 4.9 single silanols per nm², carrying the product of O–H* + ZrCl₄ → O–ZrCl₃* + HCl. Its Zr atom is bonded to one O and one OH of the face's own", "molecules": ["ZrCl₄, zirconium tetrachloride", "OH, hydroxyl radical"], "series": [{"series": "on several surfaces: first ZrCl₄ binds at X–H and loses Cl as HCl; and in this step the radical OH replaces the grafted group's Cl, which leaves as a radical", "what_changes": "the surface", "here": "α-cristobalite SiO₂(101) with 4.9 single silanols per nm²"}, {"series": "on α-cristobalite SiO₂(101) with 4.9 single silanols per nm²: first MCl₄ binds at O–H and loses Cl as HCl; and in this step the radical OH replaces the grafted group's Cl, which leaves as a radical", "what_changes": "the central atom M", "here": "Zr"}, {"series": "on α-cristobalite SiO₂(101) with 4.9 single silanols per nm²: first ZrL₄ binds at O–H and loses L as HL; and in this step the radical OH replaces the grafted group's L, which leaves as a radical", "what_changes": "the ligand L", "here": "Cl"}, {"series": "on α-cristobalite SiO₂(101) with 4.9 single silanols per nm²: first ZrCl₄ binds at O–H and loses Cl as HCl; and in this step the radical R replaces the grafted group's Cl, which leaves as a radical", "what_changes": "the radical R", "here": "OH"}], "method": {"slab": "The slab was cut from the bulk crystal, with two sheets of tetrahedra. Its lowest layers are held at the bulk's places, and their cut bonds are capped with H. Its top was annealed with the learned potential PET-MAD-S 1.6, and r²SCAN+rVV10 then chose among several forms. The cell has r²SCAN+rVV10's own lattice constants. For this record DFT relaxed all but the 40 held atoms of the slab's 115 (ZrSi₃₂H₁₅O₆₄Cl₃), in a periodic cell of 12.86 by 12.86 Å at 99° (1.63 nm²) that is 25 Å high. Any DFT that went into making the slab beforehand, as for its lattice constants, was done in our DFT code, another plane-wave PAW code.", "dft": "Plane-wave PAW DFT in VASP 6.6.1, with a cutoff of 500 eV, the Γ point alone, Gaussian smearing of 0.01 eV and a dipole correction. Each gas is one molecule in a box, at the same cutoff. The PAW datasets are VASP's Cl_h, H_GW, O_GW_new, Si and Zr_sv_GW, whose projectors are applied in real space on slabs. Structures were converged on r²SCAN+rVV10's own forces, to 0.03 eV/Å unless a doubt says otherwise, by our optimiser, in which a learned potential only chooses the next point. Each energy is then a single point from a fresh start, with its total moment held at a whole number. Where a closed shell on a slab had orbitals that polarise easily, or a narrow gap, a start with opposed moments was tried too, and a triplet if that won, if the gap was narrow or, in r²SCAN+rVV10, if one atom had filled and empty levels close together. A molecule with a small gap was tried at other total moments. Other methods began from r²SCAN+rVV10's moments, and on a slab kept an open shell's total. The lowest state is given, and that search can miss a lower one. The values in HSE06-D3(BJ), rev-vdW-DF2 and RPBE are such single points on r²SCAN+rVV10's structures, and not those methods' own minima or saddles. RPBE has no dispersion term, so can put a state that dispersion binds, as it does a large adsorbed molecule, far too high. Short launches in RPBE start each run, seed its spins, and print the charges of r²SCAN+rVV10's orbitals, which they then hold still. Their energies and forces, of which VASP can warn, aren't used.", "search": "The radical was set down by rule at the 2 most open sites, and the path was sought in DFT from there. A wider search, with a learned potential, gave no path that DFT followed without other bonds changing. Each saddle has a negative curvature in DFT, and was followed down on both sides. Another path, or another reaction altogether, may exist.", "zero_point_terms": "They are harmonic, from the vibrations of 9 atoms at and around the reacting bonds, with all the others held. Each is for r²SCAN+rVV10's own states, and needn't suit a method whose value is between others. DFT's are from central differences of 0.03 Å, which soften the turning of an X–H, so that a free H₂'s or HF's reads up to about 200i cm⁻¹. "}, "known_errors": ["This sort of step hasn't been checked against measurements. Where 17 of our saddles' energies from the gas were set against experiments, mostly for small molecules on silicon and metals, r²SCAN+rVV10 was off by 0.38 eV on average (70% of their mean size), and too low in 16. On the same structures the error was 0.30 eV (55%) in rev-vdW-DF2, 0.28 eV (51%) in RPBE. These checks, and any counts of repeated searches, are from calculations in our DFT code, another code. On our DFT code's structures for 81 cases, VASP's barriers and energies differed from that code's by a mean 0.016 eV in r²SCAN+rVV10 (1.4% of their mean size), by 0.009 eV or less in HSE06-D3(BJ) and RPBE (under 1%), and by 0.031 eV in rev-vdW-DF2 (3%). In the 38 quickest of 64 cases that were repeated whole, r²SCAN+rVV10's values differed by a median 0.013 eV (1%). But three of those searches ended with another path or site, and had values up to fourfold, or 1.5 eV, apart.", "In our DFT code, a finer k-mesh moved barriers and reaction energies by under 0.01 eV on average (under 1%), and by 0.17 eV at most.", "Energies are electronic ones, extrapolated to no smearing, with no zero-point, thermal or entropy terms and no spin–orbit coupling. They hold for this slab and coverage, and the slab's size wasn't varied for this case."], "doubts": ["Some of these results are doubtful; see the notes after them."], "reacting_bonds": {"site_and_mechanism": "at the grafted Zr", "bonds_to_form": ["Zr112–O116"], "bonds_to_break": ["Zr112–Cl113"]}, "outcome": "One saddle was found on the path. The path's largest rise is from the path's start to the products apart.", "values": [{"quantity": "barrier", "definition": "The energy of the saddle less that of the path's start.", "eV": null}, {"quantity": "saddle's energy from the gas", "definition": "The energy of the saddle less that of the reactants apart. It's negative where the saddle lies below the gas's level.", "eV": {"r²SCAN+rVV10": -0.83, "HSE06-D3(BJ)": -0.68, "rev-vdW-DF2": -1.04, "RPBE": -0.59}, "agreement": "The slab's 3 methods with dispersion agree on the sign, and span 0.36 eV, or 43% of r²SCAN+rVV10's value. RPBE, without dispersion, has the same sign as r²SCAN+rVV10.", "zero_point_term_to_add_eV": {"r²SCAN+rVV10": 0.07}}, {"quantity": "reverse barrier", "definition": "The energy of the saddle less that of the path's end.", "eV": {"r²SCAN+rVV10": 0.08, "HSE06-D3(BJ)": 0.11, "rev-vdW-DF2": 0.08, "RPBE": 0.08}, "agreement": "The slab's 3 methods with dispersion span 0.03 eV.", "zero_point_term_to_add_eV": {"r²SCAN+rVV10": -0.01}}, {"quantity": "largest rise", "definition": "Each method's own largest rise from one state to a later one, between the reactants and the products, among the states that it calculated. In r²SCAN+rVV10 it's from the path's start to the products apart.", "eV": null}, {"quantity": "adsorption energy", "definition": "The energy of the path's start less that of the reactants apart. It's negative where the gas binds, before it reacts. That state is only where the aimed path led.", "eV": null}, {"quantity": "reaction energy", "definition": "The energy of the products apart less that of the reactants apart. It's negative where the step releases energy. The surface after was relaxed from this path's end, and may not be in its lowest form.", "eV": {"r²SCAN+rVV10": -0.42, "HSE06-D3(BJ)": -0.41, "rev-vdW-DF2": -0.58, "RPBE": -0.48}, "agreement": "The slab's 3 methods with dispersion agree on the sign, and span 0.17 eV, or 40% of r²SCAN+rVV10's value. RPBE, without dispersion, has the same sign as r²SCAN+rVV10.", "zero_point_term_to_add_eV": {"r²SCAN+rVV10": 0.07}}, {"quantity": "reaction energy before anything leaves", "definition": "The energy of the path's end less that of the reactants apart.", "eV": {"r²SCAN+rVV10": -0.91, "HSE06-D3(BJ)": -0.79, "rev-vdW-DF2": -1.12, "RPBE": -0.67}, "agreement": "The slab's 3 methods with dispersion agree on the sign, and span 0.33 eV, or 36% of r²SCAN+rVV10's value. RPBE, without dispersion, has the same sign as r²SCAN+rVV10.", "zero_point_term_to_add_eV": {"r²SCAN+rVV10": 0.09}}, {"quantity": "desorption energy of what leaves", "definition": "The energy of the products apart less that of the path's end. It includes the surface's relaxation afterwards, and no barrier to it was searched for.", "eV": {"r²SCAN+rVV10": 0.49, "HSE06-D3(BJ)": 0.38, "rev-vdW-DF2": 0.54, "RPBE": 0.19}, "agreement": "The slab's 3 methods with dispersion agree on the sign, and span 0.16 eV, or 33% of r²SCAN+rVV10's value. RPBE, without dispersion, has the same sign as r²SCAN+rVV10.", "zero_point_term_to_add_eV": {"r²SCAN+rVV10": -0.02}}], "rate_constants": {"about": "log₁₀ of rates in s⁻¹ over one saddle at one site, by harmonic transition-state theory. Each takes its method's energies, and r²SCAN+rVV10's quantum vibrations of the atoms that the zero-point terms cover, with those under 50 cm⁻¹ raised to that. The spread is that of the methods with dispersion. It isn't the whole error, since tunnelling, other paths, anharmonic motion and the other atoms' entropy are left out. None is given where a barrier is too low for the theory, or from a molecule that the method binds by under 3kT. They haven't been checked against measurements, and aren't rates of growth or etching.", "tables": [{"of": "Backwards from the path's end over the saddle. The molecule can desorb instead, so this doesn't rank gases by how readily they react.", "rates": [{"celsius": 100, "log10_per_second": {"r²SCAN+rVV10": 11.5, "HSE06-D3(BJ)": 11.1, "rev-vdW-DF2": 11.5, "RPBE": 11.5}, "spread_in_decades": 0.4}, {"celsius": 200, "log10_per_second": {"r²SCAN+rVV10": 11.7, "HSE06-D3(BJ)": 11.4, "rev-vdW-DF2": 11.7, "RPBE": 11.7}, "spread_in_decades": 0.3}, {"celsius": 300, "log10_per_second": {"r²SCAN+rVV10": 11.9, "HSE06-D3(BJ)": 11.6, "rev-vdW-DF2": 11.8, "RPBE": 11.8}, "spread_in_decades": 0.3}, {"celsius": 400, "log10_per_second": {"r²SCAN+rVV10": 12.0, "HSE06-D3(BJ)": 11.7, "rev-vdW-DF2": 11.9, "RPBE": null}, "spread_in_decades": 0.3}]}]}, "notes": ["A separate search over sites and conformers found no product of this equation alone that lies more than 0.05 eV below this path's.", "HSE06-D3(BJ)'s exact exchange is on VASP's coarser grid (PRECFOCK = Fast). "], "states": {"about": "All of these are r²SCAN+rVV10's, unless a key names another method. An atom's number is its place in the cell, and a bonded neighbour is any atom within about 1.3 times the sum of the covalent radii, which at a saddle can be a mere contact. Energies count from the surface before the step, with any arriving gas far away. An imaginary wavenumber is from DFT's curvature along a direction that the optimiser's model gave, so its size is roughly a lower limit. Stiff vibrations are the harmonic ones above 1300 cm⁻¹, of the atoms around the reacting bonds alone. An atom's moment is that within its Voronoi cell. A slab's gap and edges are those of the whole thin slab at its k-points, surface states and underside included, so they aren't the material's own. Where a molecule has no bound empty level, its LUMO is a state of its box. The dipole is the whole cell's, and is positive where its positive end is on top. Bader's charges are from VASP's smooth valence density, in basins that critic2 found, and in tests lay up to 0.23 e from those of our DFT code (about 6% of Si's, and 10% of H's). ", "in_order": [{"state": "the surface before the step", "is": "a minimum", "lengths_Å": {"Zr112–Cl113": 2.35}, "stiff_vibrations_per_cm": [3560], "bonded_neighbours_Å": {"Zr112": "O98 1.93, O104 2.39, Cl113 2.35, Cl114 2.38, Cl115 2.41", "Cl113": "Zr112 2.35"}, "bader_charges_e": {"Zr112": 2.49, "Cl113": -0.6}, "gap_eV": {"r²SCAN+rVV10": 4.81, "HSE06-D3(BJ)": 5.75}, "band_edges_from_the_vacuum_eV": {"r²SCAN+rVV10": {"highest_filled": -8.28, "lowest_empty": -3.47}, "HSE06-D3(BJ)": {"highest_filled": -8.9, "lowest_empty": -3.15}}, "dipole_e_Å": -0.46}, {"state": "the arriving gas", "is": "a molecule of HO", "stiff_vibrations_per_cm": [3693], "bonded_neighbours_Å": {"O116": "H117 0.97"}, "bader_charges_e": {"O116": -0.61}, "moments_muB": {"molecule": 1.0, "O116": 0.95}, "homo_lumo_gap_eV": {"r²SCAN+rVV10": 2.33, "HSE06-D3(BJ)": 4.09}}, {"state": "the path's start", "is": "a minimum", "lengths_Å": {"Zr112–O116": 2.16, "Zr112–Cl113": 2.5}, "stiff_vibrations_per_cm": [3660, 3720], "bonded_neighbours_Å": {"Zr112": "O98 1.94, O116 2.16, O104 2.35, Cl115 2.42, Cl114 2.44, Cl113 2.50", "Cl113": "Zr112 2.50", "O116": "H117 0.97, Zr112 2.16"}, "bader_charges_e": {"Zr112": 2.55, "Cl113": -0.33, "O116": -0.94, "sum over the atoms from the gas": -0.3}, "moments_muB": {"cell": 1.0, "O116": 0.52, "Cl113": 0.47}, "gap_eV": {"r²SCAN+rVV10": 1.94, "HSE06-D3(BJ)": 3.09}, "dipole_e_Å": -0.26}, {"state": "the saddle", "is": "a saddle", "energy_eV": -0.83, "lengths_Å": {"Zr112–O116": 1.97, "Zr112–Cl113": 3.27}, "angles_deg": {"Cl113–Zr112–O116": 46}, "stiff_vibrations_per_cm": [3606, 3865], "bonded_neighbours_Å": {"Zr112": "O98 1.93, O116 1.97, O104 2.37, Cl115 2.39, Cl114 2.41", "Cl113": "none", "O116": "H117 0.96, Zr112 1.97"}, "bader_charges_e": {"Zr112": 2.57, "Cl113": -0.21, "O116": -1.16}, "moments_muB": {"cell": 1.0, "Cl113": 0.7, "O116": 0.26}, "gap_eV": {"r²SCAN+rVV10": 1.84, "HSE06-D3(BJ)": 3.03}, "dipole_e_Å": -0.09}, {"state": "the path's end", "is": "a minimum", "energy_eV": -0.91, "lengths_Å": {"Zr112–O116": 1.97, "Zr112–Cl113": 3.86}, "stiff_vibrations_per_cm": [3568, 3851], "bonded_neighbours_Å": {"Zr112": "O98 1.93, O116 1.97, O104 2.36, Cl114 2.38, Cl115 2.43", "Cl113": "none", "O116": "H117 0.96, Zr112 1.97"}, "bader_charges_e": {"Zr112": 2.57, "Cl113": -0.16, "O116": -1.17}, "moments_muB": {"cell": 1.0, "Cl113": 0.76, "O116": 0.2}, "gap_eV": {"r²SCAN+rVV10": 1.79, "HSE06-D3(BJ)": 2.98}, "dipole_e_Å": -0.1}, {"state": "the surface after the step", "is": "a minimum", "lengths_Å": {"Zr112–O116": 1.89}, "stiff_vibrations_per_cm": [3566, 3907], "bonded_neighbours_Å": {"Zr112": "O116 1.89, O98 1.95, O104 2.39, Cl114 2.41, Cl115 2.43", "O116": "H117 0.96, Zr112 1.89"}, "bader_charges_e": {"Zr112": 2.56, "O116": -1.26}, "gap_eV": {"r²SCAN+rVV10": 5.65, "HSE06-D3(BJ)": 6.69}, "band_edges_from_the_vacuum_eV": {"r²SCAN+rVV10": {"highest_filled": -7.97, "lowest_empty": -2.32}, "HSE06-D3(BJ)": {"highest_filled": -8.67, "lowest_empty": -1.98}}, "dipole_e_Å": -0.04}, {"state": "the leaving gas", "is": "an atom of Cl", "bonded_neighbours_Å": {"Cl113": "none"}, "bader_charges_e": {"Cl113": 0.0}, "moments_muB": {"molecule": 1.0, "Cl113": 1.0}}]}, "structures": {"about": "Positions in Å of the reacting groups and the atoms that hold them, with the vacuum along +z. The slab is periodic in its plane, so two bonded atoms may be printed a cell apart. The minima and saddles are r²SCAN+rVV10's.", "the path's start": "O98 1.73 11.22 13.79; O104 4.69 11.55 14.16; Zr112 2.75 11.14 15.44; Cl113 0.87 11.06 17.09; Cl114 4.50 9.90 16.61; Cl115 2.99 13.45 16.11; O116 1.67 9.30 15.73; H117 1.95 8.79 16.50", "the saddle": "O98 1.66 11.10 13.88; O104 4.69 11.45 14.13; Zr112 2.73 11.43 15.46; Cl113 -0.19 12.71 16.20; Cl114 4.00 9.59 16.36; Cl115 3.38 13.70 15.86; O116 1.45 11.13 16.92; H117 1.21 11.06 17.85", "the path's end": "O98 1.61 11.25 13.79; O104 4.66 11.41 14.11; Zr112 2.67 11.73 15.32; Cl113 -1.14 12.20 15.78; Cl114 3.45 9.77 16.42; Cl115 3.76 13.86 15.72; O116 1.18 12.17 16.53; H117 0.95 12.61 17.35"}, "notes_on_the_results": {"doubts": ["Another proposed path, which might be lower, came to nothing in DFT. The path has a hump, beyond which no minimum was found.", "The radical takes a hydrogen bond from a surface OH neither at the path's start nor at its top saddle. "]}, "run_times": ["search for the lowest product with the learned potential PET-MAD and D3(BJ), 2 runs (117 atoms): 255 to 646 s each on 16 vCPUs (AMD EPYC, Intel Xeon).", "first guesses at the step's saddles with the learned potential PET-MAD and D3(BJ) (117 atoms): 393 s on 16 vCPUs (AMD EPYC).", "relaxations with a learned potential, and not DFT (115 atoms): 38 s on one shared H100.", "checks of the proposed structures with the learned potential PET-MAD and D3(BJ) (117 atoms): 44 s on 8 vCPUs (AMD EPYC).", "r²SCAN+rVV10 relaxation in VASP, with the learned potential PET-MAD choosing the steps, 13 runs (112 to 117 atoms): 310 to 5,290 s each on 32 vCPUs (AMD EPYC, Intel Xeon).", "r²SCAN+rVV10 single point in VASP, after a rough start in RPBE, 16 runs (112 to 117 atoms): 289 to 1,363 s each on 32 vCPUs (AMD EPYC, Intel Xeon).", "r²SCAN+rVV10 relaxation of a molecule in VASP, with the learned potential PET-MAD choosing the steps, 3 runs (1 to 5 atoms): 153 to 1,090 s each on 8 vCPUs (AMD EPYC, Intel Xeon).", "r²SCAN+rVV10 single point of a molecule in VASP, after a rough start in RPBE, 3 runs (1 to 5 atoms): 165 to 377 s each on 8 vCPUs (AMD EPYC).", "search for the step's paths with the learned potential PET-MAD and D3(BJ) (117 atoms): 3,581 s on 16 vCPUs (AMD EPYC).", "r²SCAN+rVV10 search for saddles and their ends in VASP, with the learned potential PET-MAD choosing the steps, 2 runs (117 atoms): 49,722 to 86,718 s each on 32 vCPUs (AMD EPYC).", "rev-vdW-DF2 single point of a molecule in VASP, after a rough start in RPBE, 2 runs (1 to 2 atoms): 167 to 171 s each on 8 vCPUs (AMD EPYC).", "RPBE single point of a molecule in VASP, after a rough start in RPBE, 2 runs (1 to 2 atoms): 65 to 95 s each on 8 vCPUs (AMD EPYC, Intel Xeon).", "HSE06-D3(BJ) single point of a molecule in VASP, after a rough start in RPBE, 2 runs (1 to 2 atoms): 84 to 87 s each on 8 vCPUs (AMD EPYC, Intel Xeon).", "rev-vdW-DF2 single point in VASP, after a rough start in RPBE, 7 runs (115 to 117 atoms): 310 to 750 s each on 16 vCPUs (AMD EPYC, Intel Xeon).", "RPBE single point in VASP, after a rough start in RPBE, 7 runs (115 to 117 atoms): 269 to 562 s each on 16 vCPUs (AMD EPYC).", "HSE06-D3(BJ) single point in VASP, after a rough start in RPBE, 7 runs (115 to 117 atoms): 625 to 2,198 s each on 32 vCPUs (AMD EPYC, Intel Xeon).", "r²SCAN+rVV10 force constants by finite differences in VASP, 7 runs (115 to 117 atoms): 2,651 to 8,697 s each on 32 vCPUs (AMD EPYC, Intel Xeon).", "r²SCAN+rVV10 force constants by finite differences in VASP, 2 runs (1 to 2 atoms): 604 to 963 s each on 8 vCPUs (Intel Xeon)."]}